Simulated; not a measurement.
{"formula": "NbFe2Pt8", "space_group": "C2/m", "property": "Bader charges", "method": {"name": "r²SCAN, with Bader's analysis of the density", "program": "our DFT code", "known_error": "In our tests on over 100 crystals, our DFT code's and VASP's mean charges of an element differed by 0.01 e in the median, and by about 0.3 e at most, in perchlorates, where our DFT code's match a calculation with all the electrons."}, "notes": ["Sites are numbered by element in the order of the structure's list, and are given only where an element's atoms differ by 0.05 e or more.", "A Bader charge is not an oxidation state: in a salt it's usually smaller, and in an alloy it also counts how the atoms share the space.", "Our own script averages the atoms' charges, and gives any maximum of the density on a bond between two like atoms of a non-metal or metalloid to those atoms.", "Electrons between the atoms, as in an electride, count as an atom's unless the density has a maximum there.", "The values leave out spin–orbit coupling.", "The remaining notes are on the crystal's structure and ground state.", "r²SCAN puts the magnetic metals Cr, Fe and Co too low in energy beside many of their compounds, so one that has been made can seem unstable, most of all where that element is among its competing phases.", "r²SCAN can give a metal moments that are too large, or that the real one lacks, and can choose the wrong order."], "values": {"mean_charges_e": {"Nb": 1.73, "Fe": 0.95, "Pt": -0.45}, "charges_of_unlike_sites_e": {"Pt1": -0.5, "Pt2": -0.42, "Pt3": -0.5, "Pt4": -0.4}, "mean_basin_volumes_Å3": {"Nb": 11.4, "Fe": 9.8, "Pt": 16.8}}, "structure": {"cell": {"a": 14.041, "b": 3.94, "c": 6.269, "beta": 107.43}, "sites": [["Nb", "2a", 0, 0, 0], ["Fe", "4i", 0.2792, 0, 0.3551], ["Pt", "4i", 0.104, 0, 0.4532], ["Pt", "4i", 0.1819, 0, 0.9182], ["Pt", "4i", 0.36, 0, 0.8111], ["Pt", "4i", 0.4561, 0, 0.2736]], "relaxed_in": "r²SCAN", "starting_structure": "a calculated one from the Alexandria database"}, "ground_state": {"method": "r²SCAN", "program": "our DFT code", "energy_above_hull_meV_per_atom": 37, "magnetic_order": "ferromagnetic"}, "run_times": {"this_property": ["Our DFT code, r²SCAN single point with Bader charges (11 atoms, 640 k-points, spin-polarised): 61 s on 16 vCPUs (AMD EPYC)."]}}